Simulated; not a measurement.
{"formula": "RuMo2Se4", "space_group": "P-1", "property": "electric field gradients and quadrupole couplings", "method": {"name": "r²SCAN", "program": "dft", "known_error": "In our tests on 74 crystals, 83 quadrupole couplings of various elements lay typically 10% from the measured ones, and within 25% four times in five, though small ones can be far off."}, "notes": ["The gradients are for atoms at rest. Vzz is the tensor's principal value of largest size. A coupling is the size of eQVzz/h, for the isotope's tabulated quadrupole moment Q (Stone, IAEA, INDC(NDS)-0833, 2021). A site's number counts its element's sites in the structure's order."], "caution": "Some of these results are doubtful; see the notes after them.", "structure": {"cell": {"a": 6.708, "b": 9.285, "c": 9.807, "alpha": 90.03, "beta": 90.82, "gamma": 95.23}, "sites": [["Ru", "2i", 0.0503, 0.3204, 0.4107], ["Ru", "2i", 0.0896, 0.1063, 0.8383], ["Mo", "2i", 0.0416, 0.827, 0.915], ["Mo", "2i", 0.0833, 0.6058, 0.3478], ["Mo", "2i", 0.263, 0.5214, 0.5671], ["Mo", "2i", 0.2631, 0.0191, 0.0675], ["Se", "2i", 0.1214, 0.5817, 0.7979], ["Se", "2i", 0.1286, 0.0712, 0.3023], ["Se", "2i", 0.2144, 0.7532, 0.1326], ["Se", "2i", 0.2335, 0.2496, 0.6208], ["Se", "2i", 0.2767, 0.7848, 0.5049], ["Se", "2i", 0.2871, 0.2804, 0.9907], ["Se", "2i", 0.3688, 0.4466, 0.3232], ["Se", "2i", 0.3694, 0.9479, 0.8232]], "relaxed_in": "r²SCAN", "starting_structure": "a calculated one from the Alexandria database"}, "values": {"sites": {"Ru1": {"Vzz_1e21_V_per_m2": -3.71, "asymmetry": 0.95, "isotope": "101Ru", "quadrupole_coupling_size_MHz": 41.2, "highest_NQR_line_MHz": 11.0}, "Ru2": {"Vzz_1e21_V_per_m2": 3.77, "asymmetry": 0.93, "isotope": "101Ru", "quadrupole_coupling_size_MHz": 41.9, "highest_NQR_line_MHz": 11.2}, "Mo1": {"Vzz_1e21_V_per_m2": -4.37, "asymmetry": 0.57, "Vzz_axis": "towards a neighbouring Se", "isotope": "95Mo", "quadrupole_coupling_size_MHz": 2.32, "highest_NQR_line_MHz": 0.66}, "Mo2": {"Vzz_1e21_V_per_m2": -4.97, "asymmetry": 0.52, "Vzz_axis": "towards a neighbouring Se", "isotope": "95Mo", "quadrupole_coupling_size_MHz": 2.64, "highest_NQR_line_MHz": 0.757}, "Mo3": {"Vzz_1e21_V_per_m2": -4.91, "asymmetry": 0.13, "Vzz_axis": "towards a neighbouring Se", "isotope": "95Mo", "quadrupole_coupling_size_MHz": 2.61, "highest_NQR_line_MHz": 0.781}, "Mo4": {"Vzz_1e21_V_per_m2": -3.49, "asymmetry": 0.63, "Vzz_axis": "at 19° to its shortest bond (to Se)", "isotope": "95Mo", "quadrupole_coupling_size_MHz": 1.86, "highest_NQR_line_MHz": 0.523}, "Se1": {"Vzz_1e21_V_per_m2": -13.4, "asymmetry": 0.7}, "Se2": {"Vzz_1e21_V_per_m2": 12.9, "asymmetry": 0.07}, "Se3": {"Vzz_1e21_V_per_m2": -13.0, "asymmetry": 0.74}, "Se4": {"Vzz_1e21_V_per_m2": 13.7, "asymmetry": 0.6}, "Se5": {"Vzz_1e21_V_per_m2": 13.1, "asymmetry": 0.1}, "Se6": {"Vzz_1e21_V_per_m2": 12.8, "asymmetry": 0.15}, "Se7": {"Vzz_1e21_V_per_m2": 9.67, "asymmetry": 0.35}, "Se8": {"Vzz_1e21_V_per_m2": 11.0, "asymmetry": 0.42}}}, "ground_state": {"method": "r²SCAN", "program": "dft", "energy_above_hull_meV_per_atom": 0, "magnetic_order": "none"}, "notes_on_the_results": {"notes": ["By Löwdin's projections, Mo1's d orbitals hold 5.17 electrons, and dxy + dx²−y² − (dxz + dyz)/2 − dz² is −0.07, with z along the axis of Vzz; Mo2's d orbitals hold 5.17 electrons, and dxy + dx²−y² − (dxz + dyz)/2 − dz² is −0.09, with z along the axis of Vzz; Mo3's d orbitals hold 5.18 electrons, and dxy + dx²−y² − (dxz + dyz)/2 − dz² is −0.08, with z along the axis of Vzz. These counts move charge from anions to cations, so they compare only between sites with like neighbours, and to about 0.03 electron. A positive imbalance makes Vzz more positive, but uneven p orbitals, which aren't counted, often outweigh it.", "Where the asymmetry is near 1, Vzz's sign and axis say little.", "The remaining notes are on the crystal's structure and ground state.", "At its size, the gap in r²SCAN is typically 20 to 40% too narrow, by our tests, and can be under half the real one."]}, "run_times": {"this_property": ["r²SCAN single point with electric field gradients (28 atoms, 64 k-points): 62 s on 16 vCPUs (Intel Xeon).", "r²SCAN single point (28 atoms, 64 k-points): 89 s on 16 vCPUs (Intel Xeon).", "Together these used 40 vCPU-minutes."]}}